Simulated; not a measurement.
{"series": "Conductors on both sides of 4 atomic planes of Al(111)", "what_changes": "the conductor, and with it the match of the lattices", "about": "These values are gathered from the members' own records, and the series may have further members that aren't given here. A pair of members is compared in the methods that have both. The methods disagree on it if two put it in opposite orders, each by more than any stated margin, and it's otherwise too close to tell if one is within that margin. Signs are counted likewise. A percentage is null where the mean size is within the margin. Agreement between methods doesn't show that they're right.", "quantities": [{"quantity": "the specific resistance at 300 K, in fΩ m²", "methods_and_checks": ["Landauer transmission at zero bias between perfect leads, by plane-wave DFT, with every method on one structure. The value is 1/G − (1/G₁ + 1/G₂)/2, where G₁ and G₂ are the ballistic conductances of the two leads alone. This method missed its lab check. On sharp joins of 27 pairs of elemental metals, the main method differed from the resistances measured in cold, mostly sputtered multilayers by a factor of 1.8 on average, with 16 too high, and several off by over threefold. A magnet counted by a quarter of the sum of its two spins' resistances. Without the 4 pairs that mix most in those samples the mean factor was 1.6. Where two pairs' measurements differ by over 75%, it ordered them rightly 83% of the time. Through a layer of h-BN it was many orders of magnitude under the one measurement, whose transferred sheet may not have been in clean contact. We found no usable measurement for a conducting liner, a residue or a compound's join."], "members": [{"member": "Cu(111)", "note": "9:7:9 cells of Cu:Al:Cu, with their closest rows 19° apart and strains of up to 1.0%.", "r²SCAN": 0.228, "PBEsol": 0.183, "LAK": 0.247}, {"member": "Ir(111)", "note": "4:4:4 cells of Ir:Al:Ir, with their closest rows 0° apart and strains of up to 2.5%. The Al is partly rebuilt, with its atoms 0.6 Å from its crystal's sites on average, and up to 1.2 Å.", "r²SCAN": 1.68, "PBEsol": 1.64, "LAK": 1.84, "PBEsol+SOC": 1.72}, {"member": "Mo(110)", "note": "10:10:10 cells of Mo:Al:Mo, with their closest rows 0° apart and strains of up to 2.8%. The Al is partly rebuilt, with its atoms 0.5 Å from its crystal's sites on average, and up to 1.4 Å.", "r²SCAN": 1.34, "PBEsol": 1.22, "LAK": 1.47}, {"member": "Rh(111)", "note": "4:4:4 cells of Rh:Al:Rh, with their closest rows 0° apart and strains of up to 3.2%.", "r²SCAN": 0.937, "PBEsol": 0.928, "LAK": 0.979}, {"member": "Ru(0001)", "note": "4:4:4 cells of Ru:Al:Ru, with their closest rows 0° apart and strains of up to 2.8%.", "r²SCAN": 1.59, "PBEsol": 1.59, "LAK": 1.65}], "agreement": {"margin": 0.02, "all methods": {"on_each_member's_sign": {"agree": 5, "disagree": 0}, "on_each_pair's_order": {"agree": 10, "disagree": 0}}, "PBEsol against r²SCAN": {"on_each_member's_sign": {"agree": 5, "disagree": 0}, "on_each_pair's_order": {"agree": 10, "disagree": 0}, "mean_difference": -0.0428, "mean_absolute_difference_as_percent_of_the_mean_size": 3.7, "mean_absolute_difference_in_changes_between_members_as_percent_of_their_mean_size": 7.8}, "LAK against r²SCAN": {"on_each_member's_sign": {"agree": 5, "disagree": 0}, "on_each_pair's_order": {"agree": 10, "disagree": 0}, "mean_difference": 0.0822, "mean_absolute_difference_as_percent_of_the_mean_size": 7.1, "mean_absolute_difference_in_changes_between_members_as_percent_of_their_mean_size": 10.4}}}, {"quantity": "the work of adhesion (the least, where several interfaces were parted), in J/m²", "methods_and_checks": ["Plane-wave DFT, at 0 K, with the other methods as single points. Works of adhesion missed our lab check, on 12 similar pairs, nearly all with Cu. Clean cells at 0 K differed from the measurements, most of which were made hot, by 99% of their size on average (10 too high)."], "members": [{"member": "Cu(111)", "note": "9:7:9 cells of Cu:Al:Cu, with their closest rows 19° apart and strains of up to 1.0%.", "r²SCAN": 2.57, "PBEsol": 2.7, "RPBE": 1.99}, {"member": "Ir(111)", "note": "4:4:4 cells of Ir:Al:Ir, with their closest rows 0° apart and strains of up to 2.5%. The Al is partly rebuilt, with its atoms 0.6 Å from its crystal's sites on average, and up to 1.2 Å.", "r²SCAN": 5.15, "PBEsol": 5.17, "RPBE": 4.32}, {"member": "Mo(110)", "note": "10:10:10 cells of Mo:Al:Mo, with their closest rows 0° apart and strains of up to 2.8%. The Al is partly rebuilt, with its atoms 0.5 Å from its crystal's sites on average, and up to 1.4 Å.", "r²SCAN": 4.01, "PBEsol": 4.07, "RPBE": 3.39}, {"member": "Rh(111)", "note": "4:4:4 cells of Rh:Al:Rh, with their closest rows 0° apart and strains of up to 3.2%.", "r²SCAN": 5.09, "PBEsol": 5.19, "RPBE": 4.29}, {"member": "Ru(0001)", "note": "4:4:4 cells of Ru:Al:Ru, with their closest rows 0° apart and strains of up to 2.8%.", "r²SCAN": 4.83, "PBEsol": 4.95, "RPBE": 4.09}], "agreement": {"margin": 0.05, "all methods": {"on_each_member's_sign": {"agree": 5, "disagree": 0}, "on_each_pair's_order": {"agree": 9, "disagree": 0, "too_close_to_tell": 1}}, "PBEsol against r²SCAN": {"on_each_member's_sign": {"agree": 5, "disagree": 0}, "on_each_pair's_order": {"agree": 9, "disagree": 0, "too_close_to_tell": 1}, "mean_difference": 0.086, "mean_absolute_difference_as_percent_of_the_mean_size": 2.0, "mean_absolute_difference_in_changes_between_members_as_percent_of_their_mean_size": 4.5}, "RPBE against r²SCAN": {"on_each_member's_sign": {"agree": 5, "disagree": 0}, "on_each_pair's_order": {"agree": 9, "disagree": 0, "too_close_to_tell": 1}, "mean_difference": -0.714, "mean_absolute_difference_as_percent_of_the_mean_size": 16.5, "mean_absolute_difference_in_changes_between_members_as_percent_of_their_mean_size": 10.9}}}]}